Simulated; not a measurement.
{"formula": "Rh6Al5Si", "space_group": "Immm", "property": "plasma frequency and Fermi velocity", "method": {"name": "r²SCAN", "program": "The DFT code and BoltzTraP2 26.3.1", "known_error": "In our tests on 28 metals, its plasma frequencies missed the measured ones by 13% in the median and were mostly too high, most of all in the magnets Fe and FeSn, at 1.7 and 2.6 times the measured."}, "notes": ["BoltzTraP2 interpolated the bands from 1455 irreducible k-points. The sums over the Fermi surface are at 300 K, without spin–orbit coupling. The plasma frequency is Drude's, unscreened. All electrons are taken to have one mean free path λ, which isn't calculated. Correlations that make electrons heavier are left out."], "values": {"plasma_frequency_eV": 4.97, "rms_fermi_velocity_1e5_m_per_s": 6.17, "resistivity_times_mean_free_path_1e-16_ohm_m2": 13.4, "lowest_plasma_frequency_eV": 4.05, "highest_plasma_frequency_eV": 6.28, "resistivity_times_mean_free_path_along_best_axis_1e-16_ohm_m2": 7.74, "resistivity_times_mean_free_path_along_worst_axis_1e-16_ohm_m2": 21.8}, "structure": {"cell": {"a": 4.127, "b": 6.17, "c": 12.373}, "sites": [["Rh", "4g", 0, 0.2603, 0], ["Rh", "8l", 0, 0.2448, 0.3362], ["Al", "2b", 0, 0.5, 0.5], ["Al", "4i", 0, 0, 0.1648], ["Al", "4j", 0.5, 0, 0.3292], ["Si", "2c", 0.5, 0.5, 0]], "relaxed_in": "r²SCAN", "starting_structure": "a calculated one from the Alexandria database"}, "ground_state": {"method": "r²SCAN", "program": "dft", "energy_above_hull_meV_per_atom": 45, "magnetic_order": "none"}, "notes_on_the_results": {"notes": ["The plasma frequency is 6.28 eV along b, 4.27 along a and 4.05 along c, with a root mean square of 4.97. On their own k-mesh, these sums have 0.33 states per eV and atom at the Fermi level.", "The resistivity times λ is 7.74 × 10⁻¹⁶ Ω m² along b, 20.4 along a and 21.8 along c, with a harmonic mean of 13.4."]}, "run_times": {"this_property": ["r²SCAN single point with band energies, 8 runs (12 atoms, 320 k-points): from 6 s (bands at 93 k-points) to 19 s (bands at 560 k-points) on 16 vCPUs (AMD EPYC), summing to 1.9 min.", "BoltzTraP2, band interpolation and Boltzmann transport, 4 runs (12 atoms, 6 bands): from 9 s (210 irreducible k-points) to 17 s (1,455 irreducible k-points) on 4 vCPUs (AMD EPYC), summing to 48 s.", "Together these used 33 vCPU-minutes."]}}